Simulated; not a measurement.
{"formula": "CoNi", "space_group": "Pnma", "property": "optical response and colour of a metal", "method": {"name": "r²SCAN", "program": "dft", "known_error": "In our tests on 21 metals, its reflectance near 633 nm missed the measured one by 4 percentage points in the median, but by 19 to 28 in copper, TiN and AuAl₂, and in an earlier test by 38 in VN."}, "notes": ["The spectrum is that of independent particles, without local fields or spin–orbit coupling. The free electrons' damping isn't calculated, but taken as 0.1 eV. The transitions between bands are smeared by 0.1 eV, and their lifetimes, which would smooth peaks and dips, are left out.", "A reflectance is a flat surface's at normal incidence, and the colour is that of its mirror reflection in daylight. They and ε are means over polarisations. The film is free-standing and has that mean ε, and the sunlight is AM1.5G. The sphere is far smaller than the wavelength, and a value for a range is a mean over photon energy.", "These are the figures of the magnetic order that is given, and can change much with that order. The plasma energy and colour can be far off if the moments are false.", "The lowest plasmon is taken as the first energy at which ε₁ rises through zero with an ε₂ under 2, or under 5 if that zero is sharp.", "The remaining notes are on the crystal's structure and ground state.", "r²SCAN puts the magnetic metals Cr, Fe and Co too low in energy beside many of their compounds, so one that has been made can seem unstable, most of all where that element is among its competing phases.", "r²SCAN can give a metal moments that are too large, or that the real one lacks, and can choose the wrong order."], "structure": {"cell": {"a": 4.211, "b": 4.005, "c": 5.031}, "sites": [["Co", "4c", 0.0719, 0.25, 0.1241], ["Ni", "4c", 0.0726, 0.25, 0.625]], "relaxed_in": "r²SCAN", "starting_structure": "a calculated one from the Alexandria database"}, "values": {"unscreened_plasma_energy_of_free_electrons_eV": 6.79, "least_unscreened_plasma_energy_over_polarisations_eV": 6.7, "polarisation_of_plasmon_and_onset": "none, as they are those of the mean ε", "lowest_plasmon_eV": null, "interband_onset_eV": null, "reflectance_percent": {"450 nm": 68, "550 nm": 69, "633 nm": 70, "650 nm": 71}, "permittivity_at_633_nm": {"ε1": -15, "ε2": 30}, "interband_ε2": {"0.5 eV": 28, "0.75 eV": 36, "1 eV": 35, "1.25 eV": 41, "1.5 eV": 43, "2 eV": 29, "3 eV": 13, "5 eV": 4.0}, "plasmonic_quality_−ε1/ε2_at_633_nm": 0.51, "colour_CIELAB": {"L*": 87, "a*": 0, "b*": 1, "C*": 1}, "sunlight_absorbed_by_an_opaque_piece_percent": 29, "daylight_through_a_10_nm_film_percent": 15, "width_of_hyperbolic_range_eV": 0.0, "absorption_of_a_small_sphere_in_water_um2_per_um3": {"400 to 700 nm": 11, "700 to 1350 nm": 3.3}, "mean_interband_ε2_from_800_to_2500_nm": 37}, "ground_state": {"method": "r²SCAN", "program": "dft", "energy_above_hull_meV_per_atom": 7, "magnetic_order": "ferromagnetic"}, "notes_on_the_results": {"notes": ["The free electrons' plasma energy is 6.79 eV (7.0 along a, 6.7 along b and 6.7 along c). The mean ε₁ first rises through zero at 6.20 eV, but with an ε₂ of 3.9 that is too damped to count as a plasmon. With such a loss a zero counts only if its width is under a fifth of its energy, and this one's width is 1.63 eV. The mean ε has no plasmon up to 24 eV.", "Up to 8 eV, the mean ε₂ of the transitions between bands has local peaks of 44 at 1.4 eV and 7.2 at 6.7 eV. It is already over 1 at 0.3 eV, the lowest energy that is looked at, so no onset is given.", "At 633 nm, depending on the polarisation, it reflects 67% along a, 70% along b and 74% along c, a contrast of 7 points.", "The absorption of a small sphere of it in water has no strong, clear peak between 0.5 and 5 eV, but rises to 133 μm² per μm³ by 5 eV. The sphere's plasmon needs ε₁ near −3.5 and a small ε₂.", "From 6.14 eV to 6.24 eV, ε₁ is negative for one polarisation and positive for another. But to count as hyperbolic it has to be larger in size than ε₂ in both, and no such range is 0.05 eV wide. Within that stretch it comes nearest at 6.19 eV, where ε is −0.14 + 3.9i along a, 0.24 + 3.9i along b and −0.26 + 3.7i along c.", "The remaining notes are on the crystal's structure and ground state.", "The crystal lies 7 meV per atom above another structure of this formula, one from our own calculations in space group Pmma."]}, "run_times": {"this_property": ["r²SCAN single point with independent-particle optics (8 atoms, 1,008 k-points, 69 empty bands, spin-polarised): 31 min on 16 vCPUs (AMD EPYC)."]}}